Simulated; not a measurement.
{"formula": "AgInSe2", "space_group": "I-42d", "property": "relaxed structure and ground state", "method": {"name": "r²SCAN", "program": "dft", "in_general": "The crystal is relaxed with density functional theory in a plane-wave PAW code, using r²SCAN, a meta-GGA functional, with spin. DFT starts from a learned potential's guess (PET-MAD or PET-OMat) where that lies near the starting structure, and from the starting structure too where the guess goes far. A few collinear magnetic orders are tried wherever a moment survives, and the relaxation keeps the starting symmetry unless such an order lowers it. All this is at 0 K, for perfectly ordered crystals, without zero-point energy, spin–orbit coupling, a Hubbard U or long-range dispersion forces."}, "structure": {"cell": {"a": 6.156, "c": 11.858}, "sites": [["Ag", "4a", 0, 0, 0], ["In", "4b", 0, 0, 0.5], ["Se", "8d", 0.2569, 0.25, 0.125]], "relaxed_in": "r²SCAN", "starting_structure": "a measured one from the Crystallography Open Database", "before_relaxation": {"space_group": "I-42d", "cell": {"a": 6.104, "c": 11.712}, "sites": [["Ag", "4a", 0, 0, 0], ["In", "4b", 0, 0, 0.5], ["Se", "8d", 0.2585, 0.25, 0.125]]}}, "values": {"volume_Å3_per_atom": 28.09, "density_g_per_cm3": 5.63, "formation_energy_eV_per_atom": -0.536, "cohesive_energy_eV_per_atom": 3.12, "band_gap_eV": 0.39, "least_direct_gap_eV": 0.39, "magnetic_order": "none"}, "measured": ["Measured at an unlisted temperature: a = 6.104 Å and c = 11.712 Å (Japanese Journal of Applied Physics 19, 85, 1980; COD 1509409). The relaxed volume is 3.0% larger. In the measured cell, the relaxed fractional coordinates put every atom within 0.01 Å of its measured place."], "notes_on_the_results": {"notes": ["Relaxed AgInSe₂: space group I-42d, 8 atoms in the primitive cell, 28.09 Å³ per atom, 5.63 g/cm³", "Neighbours: Ag has 4 Se at 2.66 Å [AgSe₄ tetrahedron]. In has 4 Se at 2.61 Å [InSe₄ tetrahedron]. Se has 2 In at 2.61 Å and 2 Ag at 2.66 Å.", "Formation energy: −0.536 eV per atom, from fcc Ag (space group Fm-3m), tetragonal In (space group I4/mmm) and trigonal Se (space group P3_121).", "Magnetism: no moments survive from a start with parallel spins.", "Band gap (r²SCAN): 0.39 eV, direct, at Γ."]}, "run_times": {"this_calculation": ["r²SCAN single point, 5 runs (8 atoms): from 7 s (75 k-points, light settings) to 30 s (75 k-points, spin-polarised) on 4 vCPUs (Intel Xeon), summing to 97 s.", "r²SCAN relaxation (8 atoms, 75 k-points, 4 steps): 41 s on 4 vCPUs (Intel Xeon).", "r²SCAN single point with band energies, 3 runs (8 atoms, 5×5×5 k-mesh): from 13 s (bands at 3 k-points) to 39 s (bands at 70 k-points) on 4 vCPUs (Intel Xeon), summing to 66 s.", "Together these used 14 vCPU-minutes."]}}